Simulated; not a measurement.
{"material": "amorphous Zr₅₄Si₃₅Hf₁₁ oxide", "nominal_atomic_percent": {"Hf": 3.67, "O": 66.67, "Si": 11.67, "Zr": 18.0}, "how_its_cells_were_made": "The learned potential PET-MAD-S 1.6 cooled 6 melts of about 100 atoms (starting temperature 3700 to 4400 K) at 81 to 96 K/ps, with its pressure corrected to DFT's, to 45% of their starting temperature, and then to 300 K in a few ps. VASP, in r²SCAN+rVV10 without spin, then relaxed each glass's atoms and volume at 0 K. Springs kept the hot anions from pairing. So fast a quench leaves more disorder than a real glass has, and the composition may really crystallise or unmix.", "cells": 6, "density": {"method": "The volume that VASP's r²SCAN+rVV10 gave after the learned potential's quench.", "known_error": "It was 4% from the measured density (root mean square) in 45 oxide glasses and dense films.", "g_per_cm3": 4.85}, "thermal_conductivity": {"method": "Calculated by the harmonic theory of Allen and Feldman, in r²SCAN+rVV10 without spin, by our plane-wave PAW DFT code. That relaxed each cell's atoms again at its volume, to 0.003 eV/Å, and found its force constants by perturbation theory, at 500 eV and Γ. They were interpolated to 4×4×4 wavevectors, with the long-ranged forces of the Born charges. A mode's diffusivity sums its couplings to the others by the heat flux, and we gave that sum's delta function a Gaussian's standard deviation of 1.2 to 1.3 meV, which is four spacings of the lower half of the modes. The modes have Bose–Einstein statistics, and the structure is frozen at every temperature. Anharmonicity, the long free paths of sound waves, any electrons' heat and a film's interfaces are left out.", "known_error": "It usually reads low, and it failed its check on films. For about 55 bulk oxide glasses at room temperature, it gave a median 0.8 of the measured value, and 0.65 to 1.1 for eight in ten. About a quarter of those were measured as diffusivities, which we multiplied by our own heat capacities. For 19 oxide and nitride films the median was 0.8 too, but that range was 0.5 to 1.6, and it predicted the changes between one laboratory's films no better than assuming none. In–Zn and In–Ga–Zn oxides read 0.45 to 0.75, and no oxide of Hf or Zr could be checked. Other temperatures are nearly unchecked, and the cold values can be much lower still, as Si₃N₄'s was at 100 K.", "numerical_tests": "In tests on three to fourteen oxide cells each, other k-points, a higher cutoff or HSE06 moved the value at 300 K by under 2%. Twice the atoms moved Al₂O₃'s by 2%, and SiO₂'s by −1 ± 8%. VASP's force constants, with our own sum, agreed within 3% in two cells.", "cautions": ["Some of these results are doubtful; see the notes after them."], "at_300_k_w_per_m_k": 0.832, "its_standard_error_over_the_cells": 0.02, "by_cell_at_300_k_w_per_m_k": {"1": 0.821, "2": 0.788, "3": 0.886, "4": 0.891, "5": 0.796, "6": 0.808}, "thermal_diffusivity_at_300_k_mm2_per_s": 0.363, "by_temperature_w_per_m_k": {"100 K": 0.412, "150 K": 0.574, "200 K": 0.689, "250 K": 0.772, "300 K": 0.832, "400 K": 0.909, "500 K": 0.955, "600 K": 0.983}, "notes_on_the_results": {"cautions": ["In cell 6, some interpolated modes away from Γ are imaginary, and are left out."]}}, "minimum_thermal_conductivity": {"method": "Cahill and Pohl's formula, for comparison, with the speeds of sound from Voigt's averages of VASP's r²SCAN+rVV10 elastic constants. For those a learned potential proposed how the ions follow a strain.", "known_error": "For about 75 oxides and nitrides, the value at 300 K was a median 1.0 times the measured one, and 0.7 to 1.6 for eight in ten. Such cells' Young's moduli average about a fifth under the measured ones, so the speeds are probably a tenth low.", "longitudinal_and_transverse_speeds_km_per_s": [5.55, 2.94], "at_300_k_w_per_m_k": 1.0, "at_high_temperature_w_per_m_k": 1.2}, "thermodynamics": {"method": "Our harmonic sums over the same r²SCAN+rVV10 modes of our DFT code, at constant volume.", "known_error": "They weren't checked against measurements. They leave out anharmonicity, expansion, the glass transition and the configurational entropy.", "heat_capacity_j_per_g_k": {"100 K": 0.181, "150 K": 0.282, "200 K": 0.362, "250 K": 0.424, "300 K": 0.472, "400 K": 0.537, "500 K": 0.577, "600 K": 0.603}, "vibrational_entropy_at_300_k_j_per_k_and_mole_of_atoms": 17.3, "zero_point_energy_mev_per_atom": 80.7}, "vibrations": {"method": "Our sums over the same harmonic r²SCAN+rVV10 modes and Allen–Feldman diffusivities of our DFT code, with the cells pooled. A participation ratio is 1 where all atoms share a mode's energy equally.", "known_error": "They weren't checked against measurements. In four cells of various glasses, VASP's wavenumbers agreed within about 5 cm⁻¹ (root mean square). So small a cell describes the lowest band poorly, and overstates a localised mode's participation ratio.", "columns": ["per cent of the modes", "their mean diffusivity in mm²/s", "per cent of the conductivity at 300 K", "their mean participation ratio at Γ", "per cent of the infrared intensity at Γ, by the Born charges of every cell"], "by_wavenumber_per_cm": {"0 to 100": [6.6, 0.704, 18.1, 0.26, 0.8], "100 to 200": [16.1, 0.454, 27.5, 0.36, 3.8], "200 to 300": [16.2, 0.356, 20.3, 0.42, 11.0], "300 to 400": [14.0, 0.291, 12.8, 0.4, 14.8], "400 to 500": [12.4, 0.261, 8.8, 0.35, 17.0], "500 to 600": [10.7, 0.262, 6.4, 0.32, 13.5], "600 to 700": [5.8, 0.279, 3.0, 0.24, 6.3], "700 to 800": [4.5, 0.167, 1.1, 0.16, 5.2], "800 to 900": [4.3, 0.123, 0.6, 0.1, 7.9], "900 to 1000": [5.3, 0.164, 0.8, 0.12, 9.8], "1000 to 1100": [3.2, 0.188, 0.4, 0.09, 7.3], "1100 to 1200": [0.9, 0.128, 0.1, 0.04, 2.4], "1200 to 1300": [0.1, 0.07, 0.0, 0.02, 0.2]}}, "dielectric_response": {"method": "Perturbation theory in r²SCAN+rVV10 by our DFT code, on a shifted 2×2×2 mesh, with the ions' part from the harmonic modes at Γ. One soft mode can dominate that part in a cell, so these are medians over every cell.", "known_error": "These weren't themselves checked against measurements. In 356 oxide cells both constants were a median 2% above those of a method in VASP, whose static constant erred by about 25% against measured oxides. That one was 1.6 to 1.8 times too high for five of nine films with much La or Zr, and only 0.4 to 0.6 of the four highest measured constants, those of Nb₂O₅, SrTa₂O₆, LaLuO₃ and a bismuth borate.", "electronic_dielectric_constant": 3.79, "static_dielectric_constant": 16.8, "mean_born_charges_e": {"Hf": 4.97, "O": -2.24, "Si": 3.56, "Zr": 4.92}}, "run_times": ["r²SCAN+rVV10 relaxation, perturbation theory with a field and Allen–Feldman sums in our DFT code, 6 runs (99 to 102 atoms): 498 to 598 s each on 16 vCPUs (AMD EPYC)."]}